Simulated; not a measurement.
{"formula": "Sc11Pd4Al9", "space_group": "Cmmm", "property": "orbital make-up of the electronic states", "method": {"name": "r²SCAN, with Löwdin's projections of the states", "program": "our DFT code", "known_error": "In our tests on 61 crystals, our DFT code and VASP agreed within 0.05 eV on a centre and 1 point on a share nine times in ten, but another choice of orbitals often changes a share by 10 to 60% of itself, and typically moves a centre by 0.1 eV, or by 0.3 for an early metal's d and 0.7 for a metal's p."}, "notes": ["Our DFT code projects the states on free atoms' orbitals, made orthogonal by Löwdin's method, and our own script averages over energy, so counts and shares are approximate.", "A shell's centre is the mean energy of the middle 80% of its filled states, over all its element's atoms, and its marks are the means around their 10% and 90% points. Its count includes its share of the bonds, so a formally empty shell has one too.", "Energies are from the Fermi level, and states are counted down to −12 eV, or −17 for Sc 3d and Al 3p. A shell may have gaps between its marks, so its centre is a mean and needn't be a level. Weight in a distant band can pull a mark far out, and the centre too.", "Densities of states are of both spins, and are converged to about 5%, except beside narrow peaks and in dips. Those at the Fermi level are averaged over about 0.1 eV, so beside a steep edge they take in its tail.", "The rest of the states lies in shells that aren't named, such as most elements' outer s, or in no orbital, as between the atoms. Most metals' empty p shells aren't projected on, so their neighbours' counts and shares take in part of that weight.", "The d shell of Sc is wide enough to take in part of the neighbours' states, so its weight in the filled states and at the Fermi level can be too high."], "values": {"filled_shells": {"Sc 3d": {"electrons_per_atom": 1.9, "centre_eV": -1.95, "lower_mark_eV": -4.8, "upper_mark_eV": -0.3}, "Pd 4d": {"electrons_per_atom": 9.2, "centre_eV": -4.06, "lower_mark_eV": -4.8, "upper_mark_eV": -2.9}, "Al 3p": {"electrons_per_atom": 2.5, "centre_eV": -2.47, "lower_mark_eV": -5.5, "upper_mark_eV": -0.7}}, "states_at_the_fermi_level_per_eV_per_atom": 0.47, "mean_states_per_eV_per_atom_in_ranges_from_the_fermi_level": {"−1.5 to 0 eV": 0.55, "−0.3 to 0 eV": 0.44, "0 to 0.3 eV": 0.49, "0 to 1.5 eV": 0.74}, "shares_at_the_fermi_level_percent": {"Sc 3d": 65, "Al 3p": 19, "Pd 4d": 4, "the rest": 13}, "states_at_the_fermi_level_per_eV_per_atom_of_its_element": {"Sc 3d": 0.66, "Pd 4d": 0.1, "Al 3p": 0.23}}, "structure": {"cell": {"a": 13.517, "b": 20.364, "c": 3.297}, "sites": [["Sc", "2a", 0, 0, 0], ["Sc", "4g", 0.302, 0, 0], ["Sc", "4i", 0, 0.1599, 0], ["Sc", "4i", 0, 0.3694, 0], ["Sc", "8p", 0.2356, 0.1748, 0], ["Pd", "8q", 0.1551, 0.398, 0.5], ["Al", "2c", 0.5, 0, 0.5], ["Al", "8q", 0.1028, 0.2638, 0.5], ["Al", "8q", 0.1436, 0.0708, 0.5]], "relaxed_in": "r²SCAN", "starting_structure": "a calculated one from the Alexandria database"}, "ground_state": {"method": "r²SCAN", "program": "our DFT code", "energy_above_hull_meV_per_atom": 0, "magnetic_order": "none"}, "notes_on_the_results": {"notes": ["Within 1.5 eV of the Fermi level the density of states, per eV and atom and averaged over about 0.1 eV, is highest (1.16) at the upper end of that range. Within 1.5 eV of the Fermi level it is lowest (0.44) at −0.15 eV."]}, "run_times": {"this_property": ["Our DFT code, r²SCAN single point with density of states (24 atoms, 176 k-points, 720-point k-mesh for the density of states): 81 s on 16 vCPUs (AMD EPYC)."]}}